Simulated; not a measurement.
{"formula": "AgPS", "space_group": "Pnma", "property": "point defect", "of": {"defect": "S vacancy"}, "method": {"name": "DD-RSH-CAM supercell at one k-point, with the atoms held where r²SCAN left them after a search in PBEsol, and corrected for its size", "program": "VASP 6.6.1, with our DFT code for the band gap and the permittivities, and pydefect 0.10.1 for the correction", "known_error": "Seven anion vacancies' levels were 0.2 eV from measured ones on average."}, "notes": ["Those differ slightly, which adds to the error of any difference between the runs, and can by itself fail a check.", "Charges from +2 to −2 were calculated, in a supercell of 72 atoms whose images lie 11.8 Å apart. There, at one mean-value k-point, away from Γ, VASP relaxed 14 defect structures with PBEsol, and then, with r²SCAN, the best at each charge that the defect held. A relaxation stops, often at its first step in the second functional, once it is predicted to gain under 4 meV more in the first or 8 meV in the second, and that gain is counted. One that runs out of steps may have up to 50 meV left. The size correction (after Kumagai and Oba) uses a static permittivity of 9.6 to 10.6 by axis, from our DFT code's perturbation theory with r²SCAN. That functional gives this crystal a direct gap of only 0.49 eV, so the permittivity is a rough one, from a coarse k-mesh that avoids the points of high symmetry.", "The remaining notes are on the crystal's structure and ground state.", "r²SCAN puts Cu's and Ag's filled d levels too high, so such a compound's gap is typically 0.6 to 1.1 eV too narrow, and can close."], "values": {"host_band_gap_eV": 0.99, "stable_charges": [0], "transition_levels": []}, "structure": {"cell": {"a": 11.992, "b": 3.541, "c": 5.878}, "sites": [["Ag", "4c", 0.1468, 0.25, 0.0913], ["P", "4c", 0.0013, 0.25, 0.3739], ["S", "4c", 0.3428, 0.25, 0.2666]], "relaxed_in": "r²SCAN", "starting_structure": "a calculated one from the Alexandria database"}, "ground_state": {"method": "r²SCAN", "program": "our DFT code", "energy_above_hull_meV_per_atom": 35, "magnetic_order": "none"}, "notes_on_the_results": {"notes": ["VASP then ran DD-RSH-CAM on two of the defect's structures and on the perfect cell, with the atoms held. Those are the states that were stable in r²SCAN or might become so, and the hybrid hasn't tested any other charge. The valence-band top is the perfect cell's highest level, moved by r²SCAN's step from its k-point to the true top, and the gap of 1.0 eV is DD-RSH-CAM's by our DFT code. DD-RSH-CAM's share of exact exchange falls from 100% at short range to 11% at long range, which is the inverse of the crystal's electronic permittivity, and is half way between at 0.4 Å.", "The defect is neutral at every Fermi level, with no level found in the gap. No positive state was found to be stable in the gap. No negative state was found to be stable in the gap (though the crossing (0/−1) lies only 0.21 eV inside the conduction band).", "Counting from the valence-band top, the study from r²SCAN's energies, in HSE06's gap of 0.9 eV, has no level in the gap.", "At a charge of 0, its nearest P (at first 2.07 Å away) moves about 0.2 Å inwards."]}, "run_times": {"this_property": ["Our DFT code, r²SCAN DFPT permittivity and Born charges with their ground state (12 atoms, 160 k-points, further k-points of its own for the field's response): 6 s on one H100 GPU.", "Our DFT code, RPA@r²SCAN dielectric matrix at one q-point with its ground state (12 atoms, 4 k-points, 1,041 empty bands, 150 eV screening cutoff): 26 s on 16 vCPUs (AMD EPYC).", "Our DFT code, DD-RSH-CAM single point, 2 runs (12 atoms, 64 k-points): 65 to 88 s each on 16 vCPUs (AMD EPYC).", "Our DFT code, DD-RSH-CAM's screened stand-in single point with band energies (12 atoms, 64 k-points, bands at 1 k-point): 98 s on 16 vCPUs (AMD EPYC).", "Our DFT code, r²SCAN single point (12 atoms, 48 k-points): 8 s on 4 vCPUs (AMD EPYC).", "Our DFT code, HSE06 single point with band energies (12 atoms, 64 k-points, bands at 1 k-point): 65 s on 16 vCPUs (AMD EPYC).", "Our DFT code, HSE06 single point (12 atoms, 64 k-points): 46 s on 16 vCPUs (AMD EPYC).", "Our DFT code, r²SCAN single point with band energies (12 atoms, 120 k-points, bands at 4 k-points): 10 s on 4 vCPUs (AMD EPYC).", "Our DFT code, r²SCAN DFPT permittivity and Born charges with their ground state (12 atoms, 30 k-points): 1.8 min on 16 vCPUs (AMD EPYC).", "Our DFT code, r²SCAN DFPT Γ-point phonons with their ground state (12 atoms, 30 k-points): 6.3 min on 16 vCPUs (AMD EPYC).", "pydefect, finite-size charge corrections, 14 runs: 2 to 3 s each on 4 vCPUs, summing to 30 s.", "Its runs, timed or not, include those on the perfect crystal, and the semilocal search for the defect's structures."]}}